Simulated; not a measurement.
{"formula": "Th2RhB10", "space_group": "Pbam", "property": "optical response and colour of a metal", "method": {"name": "r²SCAN", "program": "dft", "known_error": "In our tests on 21 metals, its reflectance near 633 nm missed the measured one by 4 percentage points in the median, but by 19 to 28 in copper, TiN and AuAl₂, and in an earlier test by 38 in VN."}, "notes": ["The spectrum is that of independent particles, without local fields or spin–orbit coupling. The free electrons' damping isn't calculated, but taken as 0.1 eV. The transitions between bands are smeared by 0.1 eV, and their lifetimes, which would smooth peaks and dips, are left out.", "A reflectance is a flat surface's at normal incidence, and the colour is that of its mirror reflection in daylight. They and ε are means over polarisations. The film is free-standing and has that mean ε, and the sunlight is AM1.5G. The sphere is far smaller than the wavelength, and a value for a range is a mean over photon energy. The dip is the lowest clear local minimum from 390 to 750 nm, and its place is only rough.", "The lowest plasmon is taken as the first energy at which ε₁ rises through zero with an ε₂ under 2, or under 5 if that zero is sharp. The strongest peak of energy loss can lie far higher. Over 8 eV ε₁ often grazes zero, so the plasmon can be many eV wide, and another zero could have counted. Its energy hasn't been tested against measurement."], "values": {"unscreened_plasma_energy_of_free_electrons_eV": 3.47, "least_unscreened_plasma_energy_over_polarisations_eV": 2.79, "polarisation_of_plasmon_and_onset": "along c", "lowest_plasmon_eV": 18.01, "interband_onset_eV": null, "reflectance_percent": {"450 nm": 35, "550 nm": 34, "633 nm": 43, "650 nm": 44}, "permittivity_at_633_nm": {"ε1": 0.73, "ε2": 12}, "dip_in_reflectance": {"wavelength_nm": 540, "reflectance_percent": 34}, "interband_ε2": {"0.5 eV": 47, "0.75 eV": 26, "1 eV": 21, "1.25 eV": 20, "1.5 eV": 17, "2 eV": 11, "3 eV": 10, "5 eV": 11}, "colour_CIELAB": {"L*": 67, "a*": 6, "b*": 2, "C*": 7}, "sunlight_absorbed_by_an_opaque_piece_percent": 51, "daylight_through_a_10_nm_film_percent": 43, "width_of_hyperbolic_range_eV": 0.0, "absorption_of_a_small_sphere_in_water_um2_per_um3": {"400 to 700 nm": 16, "700 to 1350 nm": 7.7}, "mean_interband_ε2_from_800_to_2500_nm": 24}, "structure": {"cell": {"a": 5.721, "b": 11.435, "c": 4.195}, "sites": [["Th", "4g", 0.2033, 0.364, 0], ["Rh", "2b", 0, 0, 0.5], ["B", "4h", 0.0533, 0.1924, 0.5], ["B", "4h", 0.1187, 0.543, 0.5], ["B", "4h", 0.1375, 0.6973, 0.5], ["B", "8i", 0.2165, 0.1187, 0.1983]], "relaxed_in": "r²SCAN", "starting_structure": "a calculated one from the Alexandria database"}, "ground_state": {"method": "r²SCAN", "program": "dft", "energy_above_hull_meV_per_atom": 0, "magnetic_order": "none"}, "notes_on_the_results": {"notes": ["The free electrons' plasma energy is 3.47 eV (3.3 along a, 2.8 along b and 4.2 along c). The plasmon is given for light polarised along c, where the crystal conducts best. That polarisation's ε₁ first rises through zero at 1.66 eV, but with an ε₂ of 8.5 that is too damped to count as a plasmon. The lowest zero that is sharp, or has little loss, is the plasmon at 18.01 eV.", "Up to 8 eV, the mean ε₂ of the transitions between bands has a local peak of 11 at 4.5 eV. For light polarised along c, the ε₂ of the transitions between bands is already over 1 at 0.3 eV, the lowest energy that is looked at, so no onset is given. A clear window, in which it stays under 1 just above the plasmon, is looked for only where the plasmon lies under 5 eV.", "At 633 nm, depending on the polarisation, it reflects 47% along a, 44% along b and 39% along c, a contrast of 8 points.", "Between 0.5 and 5 eV, a small sphere of it in water absorbs with its most prominent peak at 2.12 eV, where its cross-section for each volume is 18 μm² per μm³ and ε is 1.8 + 8.0i for the polarisation that absorbs most. By 5 eV that cross-section has risen further, to 40. The sphere's plasmon needs ε₁ near −3.5 and a small ε₂.", "From 0.62 eV to 1.94 eV, ε₁ is negative for one polarisation and positive for another, and that is the widest of several such stretches. But to count as hyperbolic it has to be larger in size than ε₂ in both, and no such range is 0.05 eV wide. Within that stretch it comes nearest at 1.16 eV, where ε is 9.0 + 21i along a, 5.8 + 29i along b and −15 + 13i along c."]}, "run_times": {"this_property": ["r²SCAN single point with independent-particle optics (26 atoms, 216 k-points, 223 bands, k·p interpolation between the k-points): 62 s on 16 vCPUs (Intel Xeon)."]}}